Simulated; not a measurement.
{"formula": "K2Na4Fe2O5", "space_group": "P4_2/mnm", "property": "lattice thermal conductivity", "of": {"temperature_K": 300}, "method": {"name": "harmonic phonons by finite displacements in r²SCAN+U", "program": "Our DFT code for the forces and phonopy 4.13 for the interpolation, with our own scripts for the force constants and sums", "known_error": "In our tests of r²SCAN, 11 of 136 crystals with a measured structure had an imaginary mode, and in 7 crystals whose lowest mode was at 20i to 73i cm⁻¹, VASP's lay within 9 cm⁻¹ of it."}, "notes": ["Its magnetic state has less symmetry than its space group, as has any distortion that comes with it, which can split modes, and where it makes two kinds of one named point, the softer is listed.", "The remaining notes are on the crystal's structure and ground state.", "In our tests on oxides, the gap in r²SCAN with a U missed measured ones by 0.5 eV on average, and was about as often too wide as too narrow.", "r²SCAN+U can choose the wrong magnetic order, or give one to a crystal that really has none."], "caution": "Some of these results are doubtful; see the notes after them.", "values": {"conductivity_W_per_m_K": null}, "structure": {"cell": {"a": 6.365, "c": 10.355}, "sites": [["K", "4f", 0.3101, 0.3101, 0], ["Na", "4d", 0, 0.5, 0.25], ["Na", "4e", 0, 0, 0.2228], ["Fe", "4g", 0.2088, 0.7912, 0], ["O", "2a", 0, 0, 0], ["O", "8j", 0.2118, 0.2118, 0.3358]], "relaxed_in": "r²SCAN+U (U = 2.5 eV on Fe)", "starting_structure": "a calculated one from the Materials Cloud three-dimensional crystals database, as copied in the data set Massive Atomic Diversity"}, "ground_state": {"method": "r²SCAN+U", "program": "our DFT code", "energy_above_hull_meV_per_atom": 17, "magnetic_order": "antiferromagnetic"}, "notes_on_the_results": {"notes": ["No conductivity was calculated, since the Boltzmann equation needs every phonon to be real.", "There are imaginary modes at 5 of the 8 wavevectors that were calculated. The lowest calculated mode is 36i cm⁻¹ at Γ. It has 63% of its kinetic energy on K and 21% on O, and moves the atoms mostly along c. K moves furthest. So the crystal would distort at 0 K, unless zero-point motion prevents it. Heat can make such a structure stable, which harmonic phonons can't show.", "The remaining notes are on the crystal's structure and ground state.", "The lowest calculated mixture of competing phases rests on the fitted energy of Fe, with which that metal's compounds are usually off by 0.1 eV for each of its atoms, and seldom by over 0.3. Alloys and other metal-rich compounds of Fe are left out in r²SCAN+U, and one of them might lower the mixture."]}, "run_times": {"this_property": ["Our DFT code, r²SCAN+U single point, 105 runs (spin-polarised): from 29 s (26 atoms, 64 k-points) to 2.4 min (52 atoms, 32 k-points) on 16 vCPUs, summing to 2.2 h.", "Our DFT code, PBEsol+U single point, 2 runs (26 atoms, 36 k-points, spin-polarised): 37 to 44 s each on 4 vCPUs (AMD EPYC).", "Our DFT code, PBEsol+U single point (26 atoms, 100 k-points, spin-polarised): 26 s on 16 vCPUs (AMD EPYC).", "Our DFT code, PBEsol+U search for the lowest filling of the orbitals (26 atoms, 8 k-points, spin-polarised, light settings): 22 s on 4 vCPUs (AMD EPYC).", "Our DFT code, PBEsol+U relaxation (26 atoms, 36 k-points, spin-polarised, 5 steps): 22 s on 16 vCPUs (AMD EPYC).", "Our DFT code, PBEsol+U single point with band energies, 2 runs (26 atoms, 100 k-points, spin-polarised): 25 s (bands at 10 k-points) and 37 s (bands at 39 k-points) on 16 vCPUs (AMD EPYC).", "Our DFT code, PBEsol+U DFPT permittivity and Born charges with their ground state (26 atoms, 36 k-points, further k-points of its own for the field's response, spin-polarised): 70 s on 16 vCPUs (AMD EPYC).", "phonopy, phonon spectrum and thermal properties from given force constants (26 atoms): 7 s on 4 vCPUs (AMD EPYC).", "phonopy, phonon density of states from given force constants (26 atoms): 3 s on 4 vCPUs (AMD EPYC).", "Together these used 37 vCPU-hours."]}}